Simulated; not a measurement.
{"formula": "ZnGa4As4S", "space_group": "R3m", "property": "Seebeck coefficient against doping and temperature", "of": {"carriers": "holes"}, "method": {"name": "Boltzmann equation at a constant relaxation time, on HSE06's bands with spin–orbit coupling, as our own script fitted them to its levels and r²SCAN's", "program": "The DFT code and BoltzTraP2 26.3.1", "known_error": "In our tests on 16 doped crystals with gaps under 1 eV in r²SCAN, it missed 66 measured coefficients by 20 μV/K in the median, and nine in ten by under 70. Our checks add no k-points between the lines that a note describes, so a value can occasionally be off by several times what they show, above all where many bands cross near an edge, as in a supercell."}, "notes": ["Each mass is that of one parabolic band with as many holes and the same conductivity or Seebeck coefficient.", "While one sign of carrier conducts, the coefficient depends on how the relaxation time changes with energy, and not on its length. The second set of values has scattering in proportion to the density of states, which in doped crystals missed measurements by more, nearly always falling short, and sometimes had the wrong sign.", "Doping only moves the Fermi level in the static crystal's bands, which is crude at 10²¹ per cm³. Phonon drag and polarons are left out, and whether the crystal can be so doped or so heated isn't calculated."], "caution": "Some of these results are doubtful; see the notes after them.", "values": {"net_doping_per_cm3": [1e+18, 1e+19, 1e+20, 1e+21], "seebeck_coefficient_microvolt_per_K": {"300 K": [370, 180, 62, null], "600 K": [474, 281, 132, 49], "900 K": [550, 355, 185, 76]}, "seebeck_coefficient_with_scattering_by_density_of_states_microvolt_per_K": {"300 K": [321, 134, 17, null], "600 K": [410, 216, 65, -2], "900 K": [472, 278, 110, 12]}, "seebeck_coefficient_by_axis_microvolt_per_K": {"a": {"300 K": [370, 181, 62, null], "600 K": [473, 280, 131, 41], "900 K": [548, 353, 183, 67]}, "c": {"300 K": [null, null, null, null], "600 K": [null, null, 200, 161], "900 K": [692, 502, 337, null]}}, "conductivity_over_relaxation_time_1e18_per_ohm_m_s": {"300 K": [0.083, 0.74, 4.1, null], "600 K": [0.056, 0.53, 4.0, 31], "900 K": [0.045, 0.45, 3.9, 30]}, "conductivity_over_relaxation_time_by_axis_1e18_per_ohm_m_s": {"a": {"300 K": [0.12, 1.1, 6.1, null], "600 K": [0.083, 0.8, 6.0, 43], "900 K": [0.067, 0.66, 5.7, 42]}, "c": {"300 K": [null, null, null, null], "600 K": [null, null, 0.12, 5.9], "900 K": [0.0015, 0.015, 0.17, null]}}, "undoped_seebeck_coefficient_microvolt_per_K": {"900 K": -541}, "undoped_seebeck_coefficient_with_scattering_by_density_of_states_microvolt_per_K": {"900 K": -730}, "undoped_seebeck_coefficient_by_axis_microvolt_per_K": {"a": {"900 K": -458}, "c": {"900 K": -835}}, "undoped_conductivity_over_relaxation_time_1e18_per_ohm_m_s": {"900 K": 0.00087}, "undoped_conductivity_over_relaxation_time_by_axis_1e18_per_ohm_m_s": {"a": {"900 K": 0.001}, "c": {"900 K": 0.00057}}, "undoped_carriers_of_each_sign_per_cm3": {"900 K": 3400000000000000.0}, "fermi_level_below_the_valence_band_top_eV": {"300 K": [-0.05, 0.01, 0.14, null], "600 K": [-0.17, -0.05, 0.12, 0.49], "900 K": [-0.31, -0.13, 0.08, 0.47]}, "conductivity_mass_in_electron_masses": {"300 K": [0.34, 0.38, 0.69, null], "600 K": [0.5, 0.53, 0.7, 0.91], "900 K": [0.62, 0.63, 0.73, 0.92]}, "seebeck_mass_in_electron_masses": {"300 K": [0.38, 0.38, 0.46, null], "600 K": [0.43, 0.44, 0.55, 0.82], "900 K": [0.52, 0.52, 0.61, 0.88]}, "highest_power_factor_over_relaxation_time_1e10_W_per_m_K2_s": {"300 K": 3.0, "600 K": 8.8, "900 K": 18}, "doping_at_that_power_factor_per_cm3": {"300 K": 3e+20, "600 K": 3e+20, "900 K": 1e+21}, "seebeck_coefficient_at_that_power_factor_microvolt_per_K": {"300 K": 53, "600 K": 90, "900 K": 76}, "with_a_coefficient_of_at_least_100_microvolt_per_K": {"highest_power_factor_over_relaxation_time_1e10_W_per_m_K2_s": {"300 K": 2.4, "600 K": 8.6, "900 K": 17}, "doping_at_that_power_factor_per_cm3": {"300 K": 1e+19, "600 K": 2e+20, "900 K": 4e+20}, "seebeck_coefficient_at_that_power_factor_microvolt_per_K": {"300 K": 172, "600 K": 101, "900 K": 111}}, "gap_of_these_bands_eV": 1.32}, "structure": {"cell": {"a": 3.977, "c": 48.6}, "sites": [["Zn", "3a", 0, 0, 0], ["Ga", "3a", 0, 0, 0.1994], ["Ga", "3a", 0, 0, 0.3978], ["Ga", "3a", 0, 0, 0.6003], ["Ga", "3a", 0, 0, 0.7985], ["As", "3a", 0, 0, 0.1486], ["As", "3a", 0, 0, 0.5496], ["As", "3a", 0, 0, 0.7477], ["As", "3a", 0, 0, 0.9505], ["S", "3a", 0, 0, 0.3501]], "relaxed_in": "r²SCAN", "starting_structure": "a calculated one, made by putting other elements into a structure from the Materials Project or the Crystallography Open Database and relaxing it with the learned potential PET-OMat"}, "ground_state": {"method": "r²SCAN", "program": "dft", "energy_above_hull_meV_per_atom": 22, "magnetic_order": "none"}, "notes_on_the_results": {"notes": ["The bands are r²SCAN's, corrected by a fit to HSE06's own levels at 35 k-points. Near the edges the fit misses a point that is left out of it by about 2 meV, on average.", "The bands have a gap of 1.32 eV, against a gap of 0.94 eV in r²SCAN with spin–orbit coupling.", "The sums count the calculated bands' states within 1.2 eV of the band edges, with BoltzTraP2's limit on the Fermi function's argument (fd._FD_XMAX) set to 60. For the second set, our script finds the mean squared velocity at each energy in bins of 0.005 meV, on up to eight randomly shifted k-meshes.", "BoltzTraP2 interpolated the bands from 376 k-points that symmetry leaves distinct, and misses further points near the edges by about 1 meV. The crystal's lattice planes lie up to 16.2 Å apart, so each k-point near a band edge was put on a line of 16 across the zone, at right angles to those planes. As a check, the sums were repeated with lines of half as many, and with a Fourier series that is smoother from one line to the next, each time with other random shifts. That changes the given tables of Seebeck coefficients and conductivities by 5% or less, with a coefficient's size taken as at least 86 μV/K and at most 500. Any that it changes by over 5%, or doesn't give, is null, as is an axis's coefficient wherever its conductivity is. So is any mass or power factor that rests on one, or itself changes by over 10%, or whose best doping isn't settled. The values along an axis are null wherever it conducts under 2% as well as the best, since the fit's errors of a few meV can exceed the bands' own dispersion along it.", "The undoped values hang on the gap, and the coefficient above all on the assumption that electrons and holes have the same relaxation time. At 900 K they hold only for a perfect crystal, since a real one's defects can outnumber so few carriers. At 300 and 600 K so few carriers cross the gap that they aren't given.", "A Seebeck coefficient is also null where the Fermi level would lie over 0.5 eV beyond the gap, which wasn't calculated.", "The values without an axis are for grains of all orientations side by side. It can conduct under 5% as well along c as it does at best, so the coefficient there is of little use, and a few carriers of the other sign can set it.", "The highest power factor is sought among the dopings of 10¹⁷ to 10²¹ per cm³ that give the coefficient the carriers' own sign, and leave the Fermi level within 0.5 eV of the gap. At 900 K it is still rising at one of those limits. At 300, 600 and 900 K its coefficient is under 100 μV/K in size, so the carriers' own conduction of heat would leave a poor thermoelectric.", "The remaining notes are on the crystal's structure and ground state.", "At its size, the gap in r²SCAN is typically 20 to 40% too narrow, by our tests, and can be under half the real one."]}, "run_times": {"this_property": ["r²SCAN+SOC single point with band energies, 7 runs (10 atoms, 49 k-points): from 17 s (bands at 16 k-points) to 1.7 min (bands at 91 k-points) on 16 vCPUs, summing to 6.7 min.", "r²SCAN+SOC single point with band energies (10 atoms, 49 k-points, bands at 5 k-points): 31 s on 4 vCPUs (AMD EPYC).", "Gaussian-process model of a hybrid's correction to the bands, 3 runs: 2 s each on 4 vCPUs (AMD EPYC), summing to 6 s.", "HSE06+SOC single point with band energies, 2 runs (10 atoms, 25 k-points, light settings): 4.4 min (bands at 12 k-points) and 6.9 min (bands at 18 k-points) on 16 vCPUs (AMD EPYC).", "BoltzTraP2, band interpolation and Boltzmann transport, 3 runs (10 atoms, 26 bands): from 44 s to 61 s (both of those: 376 irreducible k-points) on 4 vCPUs (AMD EPYC), summing to 2.5 min.", "Together these used 5.0 vCPU-hours."]}}